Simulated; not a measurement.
{"material": "amorphous In₄₆Ge₂₂Sn₁₉Zn₁₃ oxide", "nominal_atomic_percent": {"Ge": 8.33, "In": 17.42, "O": 62.12, "Sn": 7.2, "Zn": 4.92}, "how_its_cells_were_made": "The learned potential PET-MAD-S 1.6 cooled 6 melts of about 101 atoms (starting temperature 3300 to 4100 K) at 72 to 89 K/ps, with its pressure corrected to DFT's, to 45% of their starting temperature, and then to 300 K in a few ps. VASP, in r²SCAN+rVV10 without spin, then relaxed each glass's atoms and volume at 0 K. Springs kept the hot anions from pairing. So fast a quench leaves more disorder than a real glass has, and the composition may really crystallise or unmix.", "cell": "Number 2 of 6. One cell's values scatter about the glass's.", "atoms_in_the_cell": {"Ge": 9, "In": 18, "O": 64, "Sn": 7, "Zn": 5}, "structure": {"method": "A learned potential's quench, last relaxed in r²SCAN+rVV10 by our DFT code.", "cubic_cell_side_angstrom": 10.89, "positions_angstrom": {"Ge": [[4.89, 7.37, 7.45], [10.27, 5.22, 5.48], [5.48, 10.58, 1.98], [5.18, 0.66, 5.17], [9.0, 7.68, 4.13], [5.66, 3.83, 7.75], [2.25, 6.17, 4.53], [3.94, 9.38, 9.58], [8.61, 10.09, 1.03]], "In": [[10.49, 1.59, 0.4], [10.49, 3.09, 8.12], [5.63, 5.32, 4.79], [4.72, 6.32, 10.54], [7.33, 6.47, 1.66], [7.85, 2.74, 5.9], [2.84, 4.42, 8.84], [8.26, 10.86, 4.18], [2.86, 0.89, 8.25], [7.58, 3.85, 10.38], [0.31, 0.61, 6.21], [4.13, 2.68, 0.26], [3.27, 8.01, 1.89], [2.7, 3.22, 5.53], [7.15, 2.72, 2.57], [10.51, 2.53, 3.33], [10.62, 5.45, 1.91], [0.93, 8.73, 10.55]], "O": [[2.93, 2.44, 9.54], [1.21, 4.96, 5.45], [4.43, 0.73, 6.81], [1.71, 9.93, 6.56], [6.58, 7.66, 7.74], [5.14, 8.94, 2.38], [6.12, 2.42, 0.73], [7.93, 4.4, 1.5], [3.98, 0.46, 1.5], [0.05, 1.38, 9.29], [4.85, 9.81, 4.95], [6.88, 0.61, 5.76], [9.21, 6.92, 2.57], [1.4, 2.16, 4.28], [7.5, 10.15, 8.82], [1.24, 8.74, 1.72], [10.65, 8.31, 4.64], [6.4, 3.45, 4.41], [8.12, 8.41, 0.54], [8.72, 6.31, 5.24], [9.23, 4.44, 9.25], [9.29, 9.57, 2.61], [9.55, 3.91, 6.39], [6.78, 10.5, 0.81], [10.75, 3.37, 1.42], [4.49, 6.28, 1.73], [3.34, 4.75, 10.83], [6.25, 0.59, 3.31], [10.36, 0.22, 4.41], [7.79, 8.86, 4.65], [8.6, 2.08, 4.01], [10.46, 6.4, 6.92], [5.65, 4.02, 9.49], [3.06, 8.1, 10.67], [4.18, 6.14, 8.47], [0.87, 4.67, 8.59], [2.26, 10.28, 3.88], [6.62, 2.39, 7.58], [3.99, 8.85, 7.77], [3.08, 2.96, 2.02], [4.84, 0.14, 9.45], [10.11, 4.57, 3.81], [3.1, 7.68, 3.9], [8.84, 0.97, 1.57], [1.54, 2.1, 7.03], [4.0, 3.74, 7.15], [8.87, 7.27, 8.7], [2.33, 10.21, 9.52], [9.93, 10.17, 10.61], [5.39, 8.41, 10.1], [9.39, 1.47, 7.08], [3.57, 4.93, 4.5], [1.62, 5.9, 2.83], [4.01, 1.74, 4.41], [6.58, 4.99, 6.76], [6.86, 6.23, 10.53], [0.0, 6.55, 0.15], [4.85, 7.18, 5.72], [0.77, 7.75, 8.76], [6.6, 6.64, 3.56], [0.84, 0.72, 1.99], [10.14, 9.87, 7.35], [8.28, 1.74, 9.84], [2.05, 7.36, 6.04]], "Sn": [[0.39, 9.85, 3.12], [7.33, 8.15, 9.6], [3.09, 9.04, 5.41], [10.45, 6.1, 9.15], [0.38, 8.27, 6.87], [9.28, 0.23, 8.75], [2.64, 1.24, 2.91]], "Zn": [[3.1, 4.89, 1.98], [5.9, 8.31, 4.19], [6.12, 0.35, 7.77], [8.01, 6.47, 7.08], [6.57, 0.92, 10.29]]}}, "density": {"method": "The volume that VASP's r²SCAN+rVV10 gave after the learned potential's quench.", "known_error": "It was 4% from the measured density (root mean square) in 45 oxide glasses and dense films.", "g_per_cm3": 6.3}, "thermal_conductivity": {"method": "Calculated by the harmonic theory of Allen and Feldman, in r²SCAN+rVV10 without spin, by our plane-wave PAW DFT code. That relaxed the cell's atoms again at its volume, to 0.003 eV/Å, and found its force constants by perturbation theory, at 500 eV and Γ. They were interpolated to 4×4×4 wavevectors, with the long-ranged forces of the Born charges. A mode's diffusivity sums its couplings to the others by the heat flux, and we gave that sum's delta function a Gaussian's standard deviation of 1 meV, which is four spacings of the lower half of the modes. The modes have Bose–Einstein statistics, and the structure is frozen at every temperature. Anharmonicity, the long free paths of sound waves, any electrons' heat and a film's interfaces are left out.", "known_error": "It usually reads low, and it failed its check on films. For about 55 bulk oxide glasses at room temperature, it gave a median 0.8 of the measured value, and 0.65 to 1.1 for eight in ten. About a quarter of those were measured as diffusivities, which we multiplied by our own heat capacities. For 19 oxide and nitride films the median was 0.8 too, but that range was 0.5 to 1.6, and it predicted the changes between one laboratory's films no better than assuming none. In–Zn and In–Ga–Zn oxides read 0.45 to 0.75, and no oxide of Hf or Zr could be checked. Other temperatures are nearly unchecked, and the cold values can be much lower still, as Si₃N₄'s was at 100 K.", "at_300_k_w_per_m_k": 0.755, "along_x_y_and_z_at_300_k_w_per_m_k": [0.706, 0.77, 0.788], "by_temperature_w_per_m_k": {"100 K": 0.422, "150 K": 0.556, "200 K": 0.647, "250 K": 0.71, "300 K": 0.755, "400 K": 0.809, "500 K": 0.838, "600 K": 0.856}}, "dielectric_response": {"method": "Perturbation theory in r²SCAN+rVV10 by our DFT code, on a shifted 2×2×2 mesh, with the ions' part from the harmonic modes at Γ. One soft mode can dominate that part in a cell.", "known_error": "These weren't themselves checked against measurements. In 356 oxide cells both constants were a median 2% above those of a method in VASP, whose static constant erred by about 25% against measured oxides. That one was 1.6 to 1.8 times too high for five of nine films with much La or Zr, and only 0.4 to 0.6 of the four highest measured constants, those of Nb₂O₅, SrTa₂O₆, LaLuO₃ and a bismuth borate.", "electronic_dielectric_constant": 4.17, "static_dielectric_constant": 17.2, "mean_born_charges_e": {"Ge": 3.58, "In": 3.33, "O": -2.06, "Sn": 4.12, "Zn": 2.22}}, "run_times": ["r²SCAN+rVV10 relaxation, perturbation theory with a field and Allen–Feldman sums in our DFT code (103 atoms): 691 s on 16 vCPUs (AMD EPYC)."]}